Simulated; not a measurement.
{"property": "binding energies and charge levels of a defect pair", "host": "α-Al₂O₃", "formula": "Al2O3", "space_group": "R-3c", "defect": "Ca on a site of Al next to N on a site of O", "symbol": "Ca_Al–N_O", "method": "The defects' values and the gaps are calculated by DFT, and not measured. The main ones are the hybrid HSE06's, with PBE0's and r²SCAN's beside them where those were obtained. The program is the DFT code, a plane-wave PAW code, at 420 eV, with one mean-value k-point in each supercell. In every functional the cell is held at r²SCAN's lattice, and the host's sites and the distances between them are r²SCAN's. At each charge r²SCAN relaxed many starts in the small cell (sites, bonds made or broken, spins and random moves), and the best of those in the main cell. HSE06 then relaxed the best few at the charges that might be stable, with further starts where a carrier might settle on one atom. PBE0, whose gap is wider, relaxed HSE06's lowest states again. Charged cells have Kumagai and Oba's correction (Phys. Rev. B 89, 195205), by our own code, with the static permittivity. Band edges are the perfect crystal's in the same functional, a hybrid's from a coarse mesh plus r²SCAN's change to a fine one, and they aren't shifted to the measured gap. As a check of the size, r²SCAN's lowest structures were relaxed again in the large cell. There is no spin–orbit coupling, dispersion term or vibrational energy. Each run's spin is collinear and fixed. Open shells with no net spin were tried only on dangling bonds in a covalent crystal, or where some moments had turned over by themselves. Holes on separate anions were mostly tried only with parallel spins, so their net spin is undecided.", "known_error": "Against 60 measured levels of pairs, most of them in Si and none a deep one in an oxide, this method's HSE06 missed by 0.09 eV on average and by at most 0.42, so close levels or spins may be in the wrong order, and 14 of the 60 came out metastable or at or beyond a band's edge. Against 18 measured binding energies HSE06 missed by 0.21 eV on average and by at most 0.74, nearly always binding too strongly. Other functionals' values weren't checked against measurements. Levels in wide-gap oxides and nitrides are probably less sure, since they move with the share of exact exchange. The large cell moved about 95% of r²SCAN's levels and bindings by 0.09 eV or less, though it tends to move a layered host's further. Searching 61 defects again, with three times the random moves, found a lower state in HSE06 for 5 of them, by 0.2 to 0.5 eV, and at 7 of 183 stable charges.", "definitions": "The two parts are nearest neighbours of their kinds of site, and an interstitial lies beside its partner or on an atom beside it. A binding energy is the separate parts' energy less the pair's, so it's positive where they attract. At a fixed charge the parts share it in the cheapest way that their counted states allow, which may leave a hole (h⁺) or an electron (e⁻) to the crystal. At a given Fermi level each has its own stable charge, and electrons come and go at that level. A neutral defect is the lowest of its neutral state and its charged ones with their carriers given to the crystal, at the band's edge or self-trapped. Each charge has the lowest sites, shape and spin that were found for it, so a level may join states on unlike sites. Levels are thermodynamic. Stable charges, structures and unlabelled values are HSE06's. A level at or just beyond an edge is of a localised state, and may lie inside the real gap, above all where HSE06's is too narrow. Another functional's values are for the same charges, from its own valence band, and may lie outside its own gap. They're left out where no such state was obtained in it, or its lowest isn't counted. A state isn't counted if a carrier has over 30% of its weight spread on the far half of the atoms, so shallow, hydrogen-like levels are missing, and such a donor or acceptor shows as charged across the gap. Nor is one in which the host breaks down at an extreme charge, by joining its anions with more holes than the parts bring or by further atoms leaving their sites, though most that have a milder charge's shape do count, as do most pairs with v_O at +2. Such states weren't searched in full. A state's energy is its cell's less the perfect cell's, with its electrons exchanged at the valence band's top and no reservoir for its atoms. Its nearest atoms are in Å from its middle. An atom's moment is the spin in its share of the cell, which can be a neighbour's dangling bond's. A small v is a vacancy.", "notes_with_values_in_HSE06_unless_they_name_another_method": ["Some of these results are doubtful; see the notes after them."], "band_gap_eV": {"HSE06": 8.11, "PBE0": 8.86, "r2SCAN": 7.14}, "binding_energies": {"at_fixed_charge": [{"reaction": "Ca_Al(+2) + N_O(+3) → Ca_Al–N_O(+5)", "binding_eV": {"HSE06": 2.16, "PBE0": 2.17, "r2SCAN": 1.25, "r2SCAN_in_the_large_cell": 1.18}}, {"reaction": "Ca_Al(+1) + N_O(+3) → Ca_Al–N_O(+4)", "doubt": "Undecided, since in HSE06 it would move by +2.6 eV with the rearranged states that aren't counted.", "binding_eV": {"HSE06": 2.33, "PBE0": 2.34, "r2SCAN": 1.74, "r2SCAN_in_the_large_cell": 1.7}}, {"reaction": "Ca_Al(0) + N_O(+2) → Ca_Al–N_O(+2)", "binding_eV": {"HSE06": 3.09, "PBE0": 3.1, "r2SCAN": 2.66, "r2SCAN_in_the_large_cell": 2.66}}, {"reaction": "Ca_Al(-1) + N_O(+1) → Ca_Al–N_O(0)", "binding_eV": {"HSE06": 1.17, "PBE0": 1.17, "r2SCAN": 0.95, "r2SCAN_in_the_large_cell": 0.95}}, {"reaction": "Ca_Al(-1) + N_O(0) → Ca_Al–N_O(-1)", "binding_eV": {"HSE06": 0.15, "PBE0": 0.15, "r2SCAN": 0.14, "r2SCAN_in_the_large_cell": 0.14}}, {"reaction": "Ca_Al(-1) + N_O(-1) → Ca_Al–N_O(-2)", "binding_eV": {"HSE06": -1.08, "PBE0": -1.08, "r2SCAN": -1.08, "r2SCAN_in_the_large_cell": -1.08}}], "by_fermi_level_in_HSE06": [{"fermi_level": "the valence band's top", "reaction": "Ca_Al(+2) + N_O(+4) + e⁻ → Ca_Al–N_O(+5)", "doubt": "Undecided, since in HSE06 it would move by +2.3 eV with the rearranged states that aren't counted.", "binding_eV": {"HSE06": 1.98}}, {"fermi_level": "mid-gap", "reaction": "Ca_Al(-1) + N_O(-1) → Ca_Al–N_O(-1) + e⁻", "binding_eV": {"HSE06": -0.96}}, {"fermi_level": "the conduction band's bottom", "reaction": "Ca_Al(-1) + N_O(-1) → Ca_Al–N_O(-2)", "binding_eV": {"HSE06": -1.08}}], "between_neutral_defects_in_HSE06": {"binding_eV": {"HSE06": 1.45}, "with_their_carriers_in_the_crystal": []}, "further_apart_in_r2SCAN": {"charge": -2, "about": "Some pairings beyond nearest neighbours, on the nearest pair's kinds of site, each relaxed once at its spin, with no search. A negative energy means that it's bound more strongly.", "pairings": [{"sites_apart_Å": 3.22, "energy_above_the_nearest_pair_eV": {"r2SCAN": -0.81}}, {"sites_apart_Å": 3.43, "energy_above_the_nearest_pair_eV": {"r2SCAN": -0.96}}, {"sites_apart_Å": 3.56, "energy_above_the_nearest_pair_eV": {"r2SCAN": -0.69}}, {"sites_apart_Å": 3.86, "energy_above_the_nearest_pair_eV": {"r2SCAN": -0.6}}, {"sites_apart_Å": 4.16, "energy_above_the_nearest_pair_eV": {"r2SCAN": -0.47}}, {"sites_apart_Å": 4.33, "energy_above_the_nearest_pair_eV": {"r2SCAN": -0.65}}]}}, "stable_charges_in_HSE06": [5, 4, 2, 0, -1, -2], "charge_transition_levels": [{"transition": "(+5/+4)", "above_valence_band_eV": {"HSE06": 0.07, "PBE0": 0.46, "r2SCAN": -0.77, "r2SCAN_in_the_large_cell": -0.76}, "below_conduction_band_in_HSE06_eV": 8.03}, {"transition": "(+4/+2)", "above_valence_band_eV": {"HSE06": 0.42, "PBE0": 0.81, "r2SCAN": -0.45, "r2SCAN_in_the_large_cell": -0.47}, "below_conduction_band_in_HSE06_eV": 7.68}, {"transition": "(+2/0)", "above_valence_band_eV": {"HSE06": 2.01, "PBE0": 2.4, "r2SCAN": 1.12, "r2SCAN_in_the_large_cell": 1.12}, "below_conduction_band_in_HSE06_eV": 6.1}, {"transition": "(0/-1)", "above_valence_band_eV": {"HSE06": 2.28, "PBE0": 2.67, "r2SCAN": 1.35, "r2SCAN_in_the_large_cell": 1.35}, "below_conduction_band_in_HSE06_eV": 5.82}, {"transition": "(-1/-2)", "above_valence_band_eV": {"HSE06": 4.17, "PBE0": 4.56, "r2SCAN": 3.45, "r2SCAN_in_the_large_cell": 3.44}, "below_conduction_band_in_HSE06_eV": 3.93}], "levels_of_metastable_charges_between": [{"transition": "(+4/+3)", "above_valence_band_eV": {"HSE06": 0.63, "r2SCAN": -0.35}, "below_conduction_band_in_HSE06_eV": 7.48}, {"transition": "(+3/+2)", "above_valence_band_eV": {"HSE06": 0.22, "r2SCAN": -0.56}, "below_conduction_band_in_HSE06_eV": 7.89}, {"transition": "(+2/+1)", "above_valence_band_eV": {"HSE06": 2.53, "r2SCAN": 1.49}, "below_conduction_band_in_HSE06_eV": 5.57}, {"transition": "(+1/0)", "above_valence_band_eV": {"HSE06": 1.49, "r2SCAN": 0.74}, "below_conduction_band_in_HSE06_eV": 6.62}], "parts_alone": {"Ca_Al": {"stable_charges_in_HSE06": [2, 1, 0, -1], "charge_transition_levels": [{"transition": "(+2/+1)", "above_valence_band_eV": {"HSE06": 0.24, "PBE0": 0.63, "r2SCAN": -0.27, "r2SCAN_in_the_large_cell": -0.23}, "below_conduction_band_in_HSE06_eV": 7.86}, {"transition": "(+1/0)", "above_valence_band_eV": {"HSE06": 0.64, "PBE0": 1.02, "r2SCAN": 0.08, "r2SCAN_in_the_large_cell": 0.08}, "below_conduction_band_in_HSE06_eV": 7.47}, {"transition": "(0/-1)", "above_valence_band_eV": {"HSE06": 0.99, "PBE0": 1.37, "r2SCAN": 0.43, "r2SCAN_in_the_large_cell": 0.43}, "below_conduction_band_in_HSE06_eV": 7.12}]}, "N_O": {"stable_charges_in_HSE06": [4, 3, 2, 1, 0, -1], "charge_transition_levels": [{"transition": "(+4/+3)", "above_valence_band_eV": {"HSE06": 0.18, "PBE0": 0.57, "r2SCAN": -0.63, "r2SCAN_in_the_large_cell": -0.61}, "below_conduction_band_in_HSE06_eV": 7.92}, {"transition": "(+3/+2)", "above_valence_band_eV": {"HSE06": 0.97, "PBE0": 1.35, "r2SCAN": -0.07, "r2SCAN_in_the_large_cell": -0.07}, "below_conduction_band_in_HSE06_eV": 7.14}, {"transition": "(+2/+1)", "above_valence_band_eV": {"HSE06": 1.11, "PBE0": 1.5, "r2SCAN": 0.1, "r2SCAN_in_the_large_cell": 0.1}, "below_conduction_band_in_HSE06_eV": 7.0}, {"transition": "(+1/0)", "above_valence_band_eV": {"HSE06": 1.27, "PBE0": 1.65, "r2SCAN": 0.53, "r2SCAN_in_the_large_cell": 0.54}, "below_conduction_band_in_HSE06_eV": 6.84}, {"transition": "(0/-1)", "above_valence_band_eV": {"HSE06": 2.94, "PBE0": 3.32, "r2SCAN": 2.23, "r2SCAN_in_the_large_cell": 2.23}, "below_conduction_band_in_HSE06_eV": 5.17}]}}, "states": [{"method": "HSE06", "charge": 6, "stable_for_fermi_levels_eV": null, "net_spin_μB": 0, "structure": "One Ca lies about midway between a 6-fold site of Al and a 4-fold site of O, both empty, with 8 O at 2.22 to 2.76 Å, 1 N at 2.57 Å and 2 Al at 2.68 to 2.79 Å. One N lies between the sites, with 4 O at 1.33 to 1.39 Å, 1 Al at 2.30 Å and 1 Ca at 2.57 Å. Those two atoms are 2.57 Å apart. Of the host's other atoms, these have drawn apart: O–Al from 1.86 to 2.58 Å and Al–O from 1.97 to 2.63 Å.", "energy_eV": {"HSE06": -1093.695}, "of_which_Kumagai_Oba_correction_eV": 6.24}, {"method": "HSE06", "charge": 5, "stable_for_fermi_levels_eV": [0.0, 0.07], "net_spin_μB": 1, "structure": "One N lies between the sites, with 3 O at 1.29 to 1.33 Å, 1 Al at 2.29 Å and 1 Ca at 2.78 Å. One Ca lies 0.69 Å from a 6-fold site of Al, with 8 O at 2.14 to 2.73 Å, 1 Al at 2.76 Å and 1 N at 2.78 Å. A 4-fold site of O is empty, 3.97 Å from the N and 1.23 Å from the Ca. Those two atoms are 2.78 Å apart. Of the host's other atoms, these have drawn apart: Al–O from 1.97 to 2.59 Å. Its largest moments, in μB, are 0.51 on N, 0.17 on O, 0.13 on O and 0.10 on O.", "energy_eV": {"HSE06": -1094.128}, "of_which_Kumagai_Oba_correction_eV": 4.387, "nearest_atoms": ["N 0.59 2.11 0.50", "Ca 0.00 -0.54 -0.08", "O -0.38 1.64 -0.21", "O 0.99 1.43 1.53", "O 1.55 2.63 -0.27", "O 1.99 0.14 -0.47", "Al 0.19 -2.98 -1.86", "Al -2.52 -1.43 -1.43", "O 0.85 -1.41 1.82", "Al 0.23 -3.00 1.14", "Al 0.05 2.89 -1.58", "O 1.46 -2.71 -0.36", "O -1.33 -0.05 1.79", "O -0.58 -3.98 -0.42", "O 1.06 4.09 1.80", "Al 0.09 2.82 2.77", "Al 2.84 1.21 0.88", "O 0.95 -1.40 -2.40", "O -1.41 -0.14 -2.32", "O -1.48 2.78 1.78", "O -1.51 -2.65 -2.52", "O -0.59 4.19 -0.47"], "next_state_found": {"method": "HSE06", "higher_by_eV": {"HSE06": 0.22}, "net_spin_μB": 1, "structure": "One N lies between the sites, with 3 O at 1.29 to 1.32 Å, 1 Al at 2.26 Å and 1 Ca at 2.81 Å. One Ca lies 0.77 Å from a 6-fold site of Al, with 8 O at 2.09 to 2.77 Å and 1 N at 2.81 Å. A 4-fold site of O is empty, 3.83 Å from the N and 1.19 Å from the Ca. Those two atoms are 2.81 Å apart. Of the host's other atoms, these have drawn apart: Al–O from 1.97 to 2.61 Å. Its largest moments, in μB, are 0.53 on N, 0.15 on O, 0.12 on O and 0.12 on O."}}, {"method": "HSE06", "charge": 4, "stable_for_fermi_levels_eV": [0.07, 0.42], "net_spin_μB": 0, "structure": "One Ca lies 0.66 Å from a 6-fold site of Al, with 8 O at 2.12 to 2.72 Å and 1 N at 2.82 Å. One N lies between the sites, with 3 O at 1.38 to 1.43 Å, 1 Al at 2.10 Å and 1 Ca at 2.82 Å. A 4-fold site of O is empty, 1.27 Å from the Ca and 4.04 Å from the N. Those two atoms are 2.82 Å apart. Of the host's other atoms, these have drawn apart: Al–O from 1.97 to 2.56 Å.", "energy_eV": {"HSE06": -1094.055}, "of_which_Kumagai_Oba_correction_eV": 2.839, "nearest_atoms": ["Ca 0.06 -0.54 -0.15", "N 0.50 2.13 0.65", "O 1.05 1.16 1.47", "O -0.42 1.58 -0.22", "O 1.55 2.56 -0.23", "Al 0.11 2.82 2.59", "O 2.05 0.06 -0.60", "Al 0.22 -3.01 -1.94", "Al -2.49 -1.46 -1.51", "O 0.87 -1.47 1.74", "Al 0.25 -3.04 1.05", "Al 0.11 2.80 -1.55", "O -1.32 -0.09 1.71", "O 1.49 -2.76 -0.45", "O 1.12 4.15 1.77", "O -0.56 -4.01 -0.50", "O -1.55 2.78 1.73", "Al 2.78 1.18 0.78", "O -1.40 -0.17 -2.42", "O 0.98 -1.45 -2.51", "O -1.49 -2.68 -2.60", "O -0.57 4.17 -0.52"], "next_state_found": {"method": "HSE06", "higher_by_eV": {"HSE06": 0.25}, "net_spin_μB": 0, "structure": "One Ca lies 0.72 Å from a 6-fold site of Al, with 8 O at 2.09 to 2.71 Å and 1 N at 2.88 Å. One N lies between the sites, with 3 O at 1.36 to 1.42 Å, 2 Al at 2.21 to 2.25 Å and 1 Ca at 2.88 Å. A 4-fold site of O is empty, 1.22 Å from the Ca and 3.95 Å from the N. Those two atoms are 2.88 Å apart."}}, {"method": "HSE06", "charge": 3, "stable_for_fermi_levels_eV": null, "net_spin_μB": 1, "structure": "One N lies between the sites, with 2 O at 1.34 to 1.35 Å and 1 Ca at 2.28 Å. One Ca lies 0.64 Å from a 6-fold site of Al, with 8 O at 2.00 to 2.83 Å and 1 N at 2.28 Å. A 4-fold site of O is empty, 1.42 Å from the N and 1.64 Å from the Ca. Those two atoms are 2.28 Å apart. Of the host's other atoms, these have drawn apart: O–Al from 1.97 to 2.62 Å. Its largest moments, in μB, are 0.61 on N, 0.15 on O and 0.12 on O.", "energy_eV": {"HSE06": -1093.428}, "of_which_Kumagai_Oba_correction_eV": 1.699}, {"method": "HSE06", "charge": 2, "stable_for_fermi_levels_eV": [0.42, 2.01], "net_spin_μB": 0, "structure": "One N lies between the sites, with 2 O at 1.45 Å, 2 Al at 1.94 to 1.97 Å and 1 Ca at 2.51 Å. One Ca lies 0.50 Å from a 6-fold site of Al, with 6 O at 2.10 to 2.90 Å and 1 N at 2.51 Å. A 4-fold site of O is empty, 1.48 Å from the N and 1.42 Å from the Ca. Those two atoms are 2.51 Å apart.", "energy_eV": {"HSE06": -1093.208}, "of_which_Kumagai_Oba_correction_eV": 0.826, "nearest_atoms": ["N 0.30 -1.25 -0.09", "Ca 0.14 1.23 0.28", "O 1.74 -1.35 -0.22", "O -0.37 -2.54 -0.17", "Al 0.26 -1.24 -2.04", "Al 0.29 -1.27 1.88", "O 2.15 1.62 -0.24", "O -0.76 3.07 -0.21", "Al -2.39 0.17 -1.19", "O -1.25 1.50 2.05", "O 1.08 0.22 2.11", "O 1.04 2.80 2.04", "O -1.33 1.35 -2.21"], "next_state_found": {"method": "HSE06", "higher_by_eV": {"HSE06": 0.82}, "net_spin_μB": 0, "structure": "One N lies between the sites, with 2 O at 1.44 to 1.46 Å, 2 Al at 2.12 to 2.16 Å and 1 Ca at 2.20 Å. One Ca lies 0.55 Å from a 6-fold site of Al, with 8 O at 2.01 to 2.90 Å and 1 N at 2.20 Å. A 4-fold site of O is empty, 1.22 Å from the N and 1.68 Å from the Ca. Those two atoms are 2.20 Å apart."}}, {"method": "HSE06", "charge": 1, "stable_for_fermi_levels_eV": null, "net_spin_μB": 1, "structure": "One N lies between the sites, with 1 O at 1.41 Å, 2 Al at 1.88 to 1.90 Å and 1 Ca at 2.40 Å. One Ca lies 0.48 Å from a 6-fold site of Al, with 5 O at 2.09 to 2.50 Å and 1 N at 2.40 Å. A 4-fold site of O is empty, 1.09 Å from the N and 1.45 Å from the Ca. Those two atoms are 2.40 Å apart. Its largest moments, in μB, are 0.59 on N and 0.24 on O.", "energy_eV": {"HSE06": -1090.675}, "of_which_Kumagai_Oba_correction_eV": 0.247}, {"method": "HSE06", "charge": 0, "stable_for_fermi_levels_eV": [2.01, 2.28], "net_spin_μB": 0, "structure": "One N lies 0.71 Å from a 4-fold site of O, with 1 O at 1.55 Å, 3 Al at 1.87 to 1.94 Å and 1 Ca at 2.22 Å. One Ca lies 0.39 Å from a 6-fold site of Al, with 5 O at 2.09 to 2.42 Å and 1 N at 2.22 Å. Those two atoms are 2.22 Å apart.", "energy_eV": {"HSE06": -1089.189}, "of_which_Kumagai_Oba_correction_eV": 0, "nearest_atoms": ["N -0.41 -1.00 -0.26", "Ca 0.41 1.00 0.26", "O -0.43 -2.55 -0.21", "Al 0.57 -1.56 -1.74", "Al 0.51 -1.59 1.29", "Al -1.99 -0.30 -1.13", "O 2.41 1.30 -0.30", "O -0.57 2.77 -0.28", "O -1.05 1.18 2.00", "O 1.24 -0.17 2.04", "O 1.26 2.46 1.98", "O -1.16 -1.50 -2.52", "O 2.00 -1.58 -0.27", "O -1.20 -1.71 2.03", "O -2.92 -1.61 -0.24"], "next_state_found": {"method": "HSE06", "higher_by_eV": {"HSE06": 0.31}, "net_spin_μB": 2, "structure": "One N lies 0.30 Å from a 4-fold site of O, with 3 Al at 1.93 to 2.28 Å and 1 Ca at 2.42 Å. One Ca lies 0.30 Å from a 6-fold site of Al, with 5 O at 2.05 to 2.32 Å and 1 N at 2.42 Å. Those two atoms are 2.42 Å apart. Its largest moments, in μB, are 1.60 on N."}}, {"method": "HSE06", "charge": -1, "stable_for_fermi_levels_eV": [2.28, 4.17], "net_spin_μB": 1, "structure": "One N lies on a 4-fold site of O, with 3 Al at 1.86 to 1.96 Å and 1 Ca at 2.31 Å. One Ca lies on a 6-fold site of Al, with 5 O at 2.07 to 2.29 Å and 1 N at 2.31 Å. Those two atoms are 2.31 Å apart. Its largest moments, in μB, are 0.84 on N.", "energy_eV": {"HSE06": -1086.905}, "of_which_Kumagai_Oba_correction_eV": 0.095, "nearest_atoms": ["N 0.38 -0.69 0.84", "Ca -0.38 0.69 -0.84", "Al 2.09 -0.68 1.58", "Al -0.38 -2.12 -0.16", "Al -0.34 0.73 1.99", "O -1.44 2.34 -1.50", "O -1.22 -1.07 -1.53", "O 1.60 0.82 -1.49", "O -1.91 0.78 0.82", "O 0.47 2.02 0.81", "O 1.32 -1.95 2.91"], "next_state_found": {"method": "HSE06", "higher_by_eV": {"HSE06": 0.23}, "net_spin_μB": 1, "structure": "One N lies 0.37 Å from a 4-fold site of O, with 3 Al at 1.84 to 1.92 Å, 1 Ca at 2.09 Å and 1 O at 2.29 Å. One Ca lies on a 6-fold site of Al, with 5 O at 2.08 to 2.28 Å and 1 N at 2.09 Å. Those two atoms are 2.09 Å apart. Its largest moments, in μB, are 0.79 on N."}}, {"method": "HSE06", "charge": -2, "stable_for_fermi_levels_eV": [4.17, 8.11], "net_spin_μB": 0, "structure": "One Ca lies on a 6-fold site of Al, with 5 O at 2.08 to 2.30 Å and 1 N at 2.23 Å. One N lies on a 4-fold site of O, with 3 Al at 1.78 to 1.85 Å and 1 Ca at 2.23 Å. Those two atoms are 2.23 Å apart.", "energy_eV": {"HSE06": -1082.733}, "of_which_Kumagai_Oba_correction_eV": 0.555, "nearest_atoms": ["Ca 0.75 0.02 0.83", "N -0.75 -0.02 -0.83", "Al -1.60 1.37 -1.54", "Al -1.59 -1.33 0.05", "Al 0.72 0.05 -1.95", "O -0.33 -1.63 1.51", "O -0.09 1.81 1.50", "O 2.74 -0.10 1.48", "O 1.63 -1.30 -0.84", "O 1.54 1.42 -0.82"], "next_state_found": {"method": "HSE06", "higher_by_eV": {"HSE06": 0.27}, "net_spin_μB": 0, "structure": "One N lies 0.31 Å from a 4-fold site of O, with 3 Al at 1.76 to 1.84 Å and 1 Ca at 2.07 Å. One Ca lies on a 6-fold site of Al, with 1 N at 2.07 Å and 5 O at 2.08 to 2.30 Å. Those two atoms are 2.07 Å apart."}}], "search": {"charges_tried": [-4, -3, -2, -1, 0, 1, 2, 3, 4, 5, 6], "r2SCAN_relaxations_in_the_small_cell": 733, "r2SCAN_relaxations_in_the_main_cell": 78, "HSE06_relaxations": 43}, "host_crystal": {"lattice": "relaxed in r²SCAN", "primitive_cell_Å": ["-4.7587 0.0000 0.0000", "2.3794 -4.1212 0.0000", "-2.3794 1.3737 4.3315"], "atoms_Å": ["Al -4.7587 0.0000 1.9243", "Al 0.0000 -2.7474 2.4072", "Al -2.3794 -1.3737 0.2415", "Al -2.3794 -1.3737 4.0901", "O -3.3008 0.0000 3.2487", "O -1.4579 -2.7474 1.0829", "O -3.1083 -2.8586 3.2487", "O -1.6504 0.1112 1.0829", "O -0.7289 -1.2626 3.2487", "O -4.0298 -1.4849 1.0829"], "static_permittivity_in_r2SCAN_xx_yy_zz": [9.3, 9.3, 11.3], "supercells": {"small": {"atoms": 80, "nearest_image_Å": 9.5}, "main": {"atoms": 190, "nearest_image_Å": 12.7, "matrix": [[-2, -3, -1], [0, 2, -1], [3, 0, -1]], "k_point": [0.23, -0.23, -0.25]}, "large": {"atoms": 380, "nearest_image_Å": 16.1}}}, "notes_on_the_results": {"notes_with_values_in_HSE06_unless_they_name_another_method": ["Ca_Al–N_O(+5) has a charge correction of 4.4 eV, so its energy is less sure.", "Ca_Al–N_O(+5) fits a point charge poorly, so its correction may be off by 0.2 eV, by a rough estimate.", "Ca_Al–N_O(+4) is metastable: in r²SCAN the same atoms are 0.69 eV lower as another defect, which isn't counted and wasn't itself searched. There: One Al lies between the sites, with 6 O at 1.78 to 2.06 Å. One Ca lies 0.72 Å from a 4-fold site of O, with 6 O at 2.13 to 2.82 Å, 1 N at 2.24 Å and 1 Al at 2.71 Å. One N lies 0.68 Å from a 6-fold site of Al, with 3 O at 1.35 to 1.49 Å and 1 Ca at 2.24 Å. A 6-fold site of Al is empty, 1.72 Å from the Al, 1.52 Å from the Ca and 3.42 Å from the N.", "Ca_Al–N_O(+4) has a charge correction of 2.8 eV, so its energy is less sure.", "Ca_Al–N_O(+4) fits a point charge poorly, so its correction may be off by 0.2 eV, by a rough estimate.", "Ca_Al–N_O(+2) has a state in which atoms of the host have joined or left their sites, which isn't counted, whether the host or a guest holds the further holes. It would lie under the less positive charges for a Fermi level below 2.10 eV. The state that is given lies 0.18 eV above it.", "Ca_Al–N_O(+3) has a state in which atoms of the host have joined or left their sites, which isn't counted, whether the host or a guest holds the further holes. It would lie under the less positive charges for a Fermi level below 2.10 eV.", "Ca_Al–N_O(+4) has a state in which atoms of the host have joined or left their sites, which isn't counted, whether the host or a guest holds the further holes. It would lie under the less positive charges for a Fermi level below 1.75 eV. The state that is given lies 2.65 eV above it.", "Ca_Al(+2) has another spin within 0.1 eV, so its spin is undecided.", "N_O(+4) has a charge correction of 2.7 eV, so its energy is less sure.", "N_O(+1) has another spin within 0.1 eV, so its spin is undecided.", "N_O(+5) has a state in which atoms of the host have joined or left their sites, which isn't counted, whether the host or a guest holds the further holes. It would lie under the less positive charges for a Fermi level below 0.24 eV."]}, "run_times": ["search of many r²SCAN relaxations, four at a time, in the small cell, 13 runs (80 atoms): 432 to 1,633 s each on 16 vCPUs (AMD EPYC, Intel Xeon).", "r²SCAN relaxation, in the main cell, 85 runs: 32 to 450 s each on 8 vCPUs (AMD EPYC, Intel Xeon).", "HSE06 band edges, in the primitive cell (10 atoms): 9 s on 32 vCPUs (AMD EPYC).", "r²SCAN band edges, in the primitive cell, 2 runs (10 atoms): 8 to 29 s each on 32 vCPUs (AMD EPYC).", "HSE06 relaxation, in the main cell, 44 runs: 5 to 18 s each on one H100.", "r²SCAN relaxation, in the large cell: 32 s on 32 vCPUs (AMD EPYC).", "r²SCAN relaxation, in the large cell, 6 runs: 6 to 9 s each on one H100.", "PBE0 relaxation, in the main cell, 7 runs: 5 to 9 s each on one H100.", "PBE0 band edges, in the primitive cell (10 atoms): 10 s on 32 vCPUs (AMD EPYC)."]}